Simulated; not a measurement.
{"formula": "GeSi7O16", "space_group": "P3_121", "property": "Seebeck coefficient against doping and temperature", "of": {"carriers": "holes"}, "method": {"name": "Boltzmann equation at a constant relaxation time, on HSE06's bands with spin–orbit coupling, as our own script fitted them to its levels and r²SCAN's", "program": "The DFT code and BoltzTraP2 26.3.1", "known_error": "In our only tests with gaps over 1 eV in r²SCAN, on three oxides and TiCoSb, whose gaps reach 2.2 eV, it fell short of all 14 measured coefficients, typically by a third. Our checks add no k-points between the lines that a note describes, so a value can occasionally be off by several times what they show, above all where many bands cross near an edge, as in a supercell."}, "notes": ["Each mass is that of one parabolic band with as many holes and the same conductivity or Seebeck coefficient.", "The values without an axis are for grains of all orientations side by side.", "While one sign of carrier conducts, the coefficient depends on how the relaxation time changes with energy, and not on its length. The second set of values has scattering in proportion to the density of states, which in doped crystals missed measurements by more, nearly always falling short, and sometimes had the wrong sign.", "The highest power factor is sought among the dopings of 10¹⁷ to 10²¹ per cm³ that give the coefficient the carriers' own sign, and leave the Fermi level within 0.5 eV of the gap.", "Doping only moves the Fermi level in the static crystal's bands, which is crude at 10²¹ per cm³. Phonon drag and polarons are left out, and whether the crystal can be so doped or so heated isn't calculated.", "The remaining notes are on the crystal's structure and ground state.", "The gap in r²SCAN is typically 20 to 30% too narrow, by our tests."], "caution": "Some of these results are doubtful; see the notes after them.", "structure": {"cell": {"a": 9.863, "c": 10.869}, "sites": [["Ge", "3a", 0.2342, 0, "1/3"], ["Si", "3a", 0.7353, 0, "1/3"], ["Si", "3b", 0.236, 0, "5/6"], ["Si", "3b", 0.7286, 0, "5/6"], ["Si", "6c", 0.2319, 0.5015, 0.3364], ["Si", "6c", 0.2345, 0.501, 0.8372], ["O", "6c", 0.0569, 0.8515, 0.28], ["O", "6c", 0.0657, 0.3689, 0.7857], ["O", "6c", 0.0721, 0.3667, 0.2747], ["O", "6c", 0.0735, 0.8663, 0.7739], ["O", "6c", 0.1336, 0.7057, 0.6092], ["O", "6c", 0.1417, 0.7081, 0.1136], ["O", "6c", 0.2057, 0.6379, 0.3937], ["O", "6c", 0.2106, 0.6373, 0.8961]], "relaxed_in": "r²SCAN", "starting_structure": "an ordered model of a disordered alloy, made by putting other elements into a structure from the Materials Project or the Crystallography Open Database and relaxing it with the learned potential PET-OMat"}, "values": {"net_doping_per_cm3": [1e+18, 1e+19, 1e+20, 1e+21], "seebeck_coefficient_microvolt_per_K": {"300 K": [752, 554, 357, 174], "600 K": [849, 651, 453, 260], "900 K": [886, 687, 489, 292]}, "seebeck_coefficient_with_scattering_by_density_of_states_microvolt_per_K": {"300 K": [706, 508, 311, 131], "600 K": [822, 623, 426, 237], "900 K": [876, 678, 480, 285]}, "seebeck_coefficient_by_axis_microvolt_per_K": {"a": {"300 K": [780, 582, 385, 196], "600 K": [null, null, null, null], "900 K": [null, null, null, null]}, "c": {"300 K": [null, null, null, null], "600 K": [null, null, null, null], "900 K": [null, null, null, null]}}, "conductivity_over_relaxation_time_1e18_per_ohm_m_s": {"300 K": [null, null, null, null], "600 K": [null, null, null, null], "900 K": [null, null, null, null]}, "conductivity_over_relaxation_time_by_axis_1e18_per_ohm_m_s": {"a": {"300 K": [0.00074, 0.0074, 0.073, 0.67], "600 K": [null, null, null, null], "900 K": [null, null, null, null]}, "c": {"300 K": [null, null, null, null], "600 K": [null, null, null, null], "900 K": [null, null, null, null]}}, "fermi_level_below_the_valence_band_top_eV": {"300 K": [-0.18, -0.12, -0.06, 0.01], "600 K": [-0.41, -0.29, -0.17, -0.04], "900 K": [-0.65, -0.47, -0.3, -0.11]}, "conductivity_mass_in_electron_masses": {"300 K": [null, null, null, null], "600 K": [null, null, null, null], "900 K": [null, null, null, null]}, "seebeck_mass_in_electron_masses": {"300 K": [7.4, 7.4, 7.4, 7.6], "600 K": [7.9, 7.9, 7.9, 7.9], "900 K": [7.0, 6.9, 6.9, 6.8]}, "highest_power_factor_over_relaxation_time_1e10_W_per_m_K2_s": {"300 K": null, "600 K": null, "900 K": null}, "doping_at_that_power_factor_per_cm3": {"300 K": null, "600 K": null, "900 K": null}, "seebeck_coefficient_at_that_power_factor_microvolt_per_K": {"300 K": null, "600 K": null, "900 K": null}, "gap_of_these_bands_eV": 7.3}, "ground_state": {"method": "r²SCAN", "program": "dft", "energy_above_hull_meV_per_atom": 13, "magnetic_order": "none"}, "notes_on_the_results": {"notes": ["The holes are so heavy that they may hop rather than move in bands, which the calculation assumes.", "The bands are r²SCAN's, corrected by a fit to HSE06's own levels at 33 k-points. Near the edges the fit misses a point that is left out of it by about 1 meV, on average.", "The bands have a gap of 7.30 eV, against a gap of 6.08 eV in r²SCAN with spin–orbit coupling.", "Within 0.3 eV of their top, the valence bands have maxima at K (one valley), at Γ (one valley, 0.04 eV lower), at Γ (one valley, 0.07 eV lower), at H (2 valleys, 0.08 eV lower) and further off at other points. Valleys with a barrier of under 15 meV between them count as one. Where two bands cross, the interpolation can make the crossing look like a valley.", "The sums count the calculated bands' states within 1.2 eV of the band edges, with BoltzTraP2's limit on the Fermi function's argument (fd._FD_XMAX) set to 60. For the second set, our script finds the mean squared velocity at each energy in bins of 0.005 meV, on up to eight randomly shifted k-meshes.", "BoltzTraP2 interpolated the bands from 100 k-points that symmetry leaves distinct, and misses further points near the edges by about 2 meV. The crystal's lattice planes lie up to 10.9 Å apart, so each k-point near a band edge was put on a line of 16 across the zone, at right angles to those planes. As a check, the sums were repeated with lines of half as many, and with a Fourier series that is smoother from one line to the next, each time with other random shifts. That changes the given tables of Seebeck coefficients and conductivities by 5% or less, with a coefficient's size taken as at least 86 μV/K and at most 500. Any that it changes by over 5%, or doesn't give, is null, as is an axis's coefficient wherever its conductivity is. So is any mass or power factor that rests on one, or itself changes by over 10%, or whose best doping isn't settled."]}, "run_times": {"this_property": ["r²SCAN+SOC single point with band energies, 6 runs (72 atoms, 18 k-points): from 80 s (bands at 3 k-points) to 9.1 min (bands at 36 k-points) on 16 vCPUs, summing to 25 min.", "Gaussian-process model of a hybrid's correction to the bands, 3 runs: 1 s each on 4 vCPUs (Intel Xeon), summing to 3 s.", "HSE06+SOC single point with band energies, 5 runs (72 atoms, 9 k-points, bands at 6 k-points, light settings): 29 to 39 min each on 32 vCPUs (Intel Xeon), summing to 2.8 h.", "BoltzTraP2, band interpolation and Boltzmann transport, 3 runs (72 atoms, 82 bands): from 78 s to 1.7 min (both of those: 100 irreducible k-points) on 4 vCPUs (AMD EPYC), summing to 4.4 min.", "BoltzTraP2, band interpolation and search for valleys (72 atoms, 82 bands, 33 irreducible k-points): 2 s on 4 vCPUs (AMD EPYC).", "Together these used 96 vCPU-hours."]}}